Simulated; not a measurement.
{"formula": "TiNBr", "space_group": "Pmmn", "property": "point defect", "of": {"defect": "Al on Ti's site"}, "method": {"name": "HSE06 supercell at one k-point, with the atoms held where r²SCAN+rVV10 left them after a search in PBEsol, and corrected for its size", "program": "VASP 6.6.1, with our DFT code for the band gap and the permittivities, our DFT code for the step to the valence-band top, and pydefect 0.10.1 for the correction", "known_error": "Only two deep acceptors' levels were checked, which were 0.06 and 0.13 eV deeper than measured. Any check of this hybrid's levels against measurement, here or in the notes, used r²SCAN's step from the supercell's highest filled level to the valence-band top. None was repeated with the hybrid's own step, which is used here. That step is calculated in our DFT code, and is taken to be the same in VASP."}, "notes": ["Charges from +3 to −1 were calculated, in a supercell of 48 atoms whose images lie 10.3 Å apart. There, at one mean-value k-point, away from Γ, VASP relaxed 18 defect structures with PBEsol, and then, with r²SCAN+rVV10, the best at each charge that the defect held. A relaxation stops, often at its first step in the second functional, once it is predicted to gain under 4 meV more in the first or 8 meV in the second, and that gain is counted. One that runs out of steps may have up to 50 meV left. The size correction (after Kumagai and Oba) uses a static permittivity of 5 to 78 by axis.", "This Al has no valence electron left to give once the defect's charge is −1, so at +3 the further holes are on the host's atoms. Only the nearest neighbours are listed, so longer bonds may be left out."], "caution": "Some of these results are doubtful; see the notes after them.", "structure": {"origin_choice": 2, "cell": {"a": 3.354, "b": 3.913, "c": 8.333}, "sites": [["Ti", "2a", 0.25, 0.25, 0.0903], ["N", "2b", 0.25, 0.75, 0.041], ["Br", "2b", 0.25, 0.75, 0.6718]], "relaxed_in": "r²SCAN+rVV10", "starting_structure": "a measured one from the Crystallography Open Database"}, "values": {"host_band_gap_eV": 1.6, "stable_charges": [3, -1], "transition_levels": [{"charges": "+3/-1", "above_valence_band_eV": 0.52, "below_conduction_band_eV": 1.08}]}, "ground_state": {"method": "r²SCAN+rVV10", "program": "our DFT code", "energy_above_hull_meV_per_atom": 0, "magnetic_order": "none"}, "notes_on_the_results": {"notes": ["VASP then ran HSE06 on four of the defect's structures and on the perfect cell, with the atoms held. Those are the states that were stable in r²SCAN or might become so, and the hybrid hasn't tested any other charge. The valence-band top is the perfect cell's highest level, moved by HSE06's own step from its k-point to the true top, and the gap of 1.6 eV is HSE06's by our DFT code. The step from the perfect cell's highest filled level to the valence-band top is 0.39 eV, by two HSE06 runs in our DFT code on r²SCAN+rVV10's structures: the perfect supercell at its one k-point, and the crystal's own cell on a k-mesh. Having only one k-point shifts that level, usually downwards through the exact exchange, and counting the step from it cancels that error.", "As the Fermi level rises through the gap, the defect's charge goes from +3 to −1. (+3/−1) lies 0.52 eV above the valence-band top and 1.08 eV below the conduction-band bottom. It takes more than one electron at once (negative U), and there the charge +2 lies 0.23 eV higher, +1 lies 0.85 eV higher and 0 lies 0.51 eV higher by a hydrogen-like estimate.", "At a charge of −1, it has 4 N at 1.97 to 2.02 Å and 2 Br at 2.55 Å, where Ti had 4 N at 2.00 Å and 2 Br at 2.60 Å. At a charge of +3, it has 3 N at 1.85 to 2.03 Å and 2 Br at 2.33 to 2.44 Å, where Ti had 4 N at 2.00 Å and 2 Br at 2.60 Å (of which 1 N is now 2.66 Å away), and lies 0.6 Å off the site, and one N atom has moved 1.5 Å off its site, and two N have formed a bond of 1.26 Å.", "At a charge of +3, HSE06 leaves a force of 1.6 eV/Å, net of any in the perfect cell, on an atom, so that state might gain up to some tenths of an eV by relaxing.", "Where this defect's charge is +3, +2 or +1, an atom has left its site, or a carrier lies some way off, so the defect has no clear centre. The size correction's point charge is then put at whichever of several places, among the defect's parts, makes the correction largest. One point charge describes so extended a defect only roughly, so those energies and their levels are less sure.", "The remaining notes are on the crystal's structure and ground state.", "At its size, the gap in r²SCAN+rVV10 is typically 20 to 40% too narrow, by our tests, and can be under half the real one."]}, "run_times": {"this_property": ["Our DFT code, r²SCAN single point, 2 runs (6 atoms): 5 s (336 k-points) and 7 s (80 k-points) on 4 vCPUs.", "Our DFT code, r²SCAN single point with band energies, 2 runs (6 atoms, 210 k-points): 4 s (bands at 12 k-points) and 13 s (bands at 219 k-points) on 4 vCPUs.", "Our DFT code, HSE06 single point (6 atoms, 128 k-points): 12 s on 16 vCPUs (Intel Xeon).", "Our DFT code, r²SCAN single point with band energies (6 atoms, 216 k-points, bands at 4 k-points): 7 s on 4 vCPUs (Intel Xeon).", "Our DFT code, r²SCAN DFPT Γ-point phonons, permittivity and Born charges with their ground state (6 atoms, 210 k-points, 1,666-point k-mesh for the density and further k-points of its own for the field's response): 2.3 min on 16 vCPUs (Intel Xeon).", "pydefect, finite-size charge corrections, 27 runs: 2 to 3 s each on 4 vCPUs, summing to 57 s.", "Our DFT code, HSE06 single point of the perfect supercell for the step to the valence-band top (48 atoms, 1 k-point): 18 s on 16 vCPUs (Intel Xeon).", "Our DFT code, HSE06 single point with band edges for the step to the valence-band top (6 atoms, 168 k-points): 27 s on 16 vCPUs (Intel Xeon).", "Its runs, timed or not, include those on the perfect crystal, and the semilocal search for the defect's structures."]}}